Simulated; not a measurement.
{"formula": "PdAu2F6", "space_group": "P-1", "property": "refractive index and optical absorption", "method": {"name": "r²SCAN+rVV10 by independent particles, moved to HSE06's gap, without excitons, local fields, phonons or spin–orbit coupling", "program": "dft", "known_error": "In our tests on 54 crystals with direct gaps over 1.2 eV, it missed the refractive index measured below the gap by 3% on average, while Abbe numbers were about a quarter too high, and absorption near the edge was often only half the measured."}, "notes": ["The onsets share the error of HSE06's gap. We have no test on such crystals, and in our tests on nine compounds of Pd, Pt or Ir without moments, none an oxide, fluoride or chloride, HSE06 missed the measured gap by 0.3 eV on average, either way.", "Coordinates of k are in the reciprocal axes of the conventional cell."], "caution": "Some of these results are doubtful; see the notes after them.", "values": {"refractive_index_at_long_wavelengths": 2.28, "electronic_permittivity": 5.19, "refractive_index_at_589_nm": 2.79, "refractive_index_at_589_nm_by_polarisation": {"at 44° from a": 1.92, "at 36° from b": 2.5, "at 32° from c": 3.67}, "birefringence_at_long_wavelengths": 0.933, "birefringence_at_589_nm": 1.744, "abbe_number": null, "onset_of_direct_absorption_at_1_per_μm_eV": 1.99, "onset_above_band_gap_eV": 0.12, "onset_of_direct_absorption_at_10_per_μm_eV": 2.58, "direct_absorption_at_589_nm_per_μm": 3.9, "efficiency_of_an_ideal_solar_cell_0.5_μm_thick_by_direct_absorption_percent": 21.5}, "structure": {"cell": {"a": 4.407, "b": 4.638, "c": 6.352, "alpha": 75.46, "beta": 91.36, "gamma": 90.79}, "sites": [["Pd", "1a", 0, 0, 0], ["Au", "2i", 0.4215, 0.5895, 0.6621], ["F", "2i", 0.0682, 0.3106, 0.7228], ["F", "2i", 0.2401, 0.139, 0.379], ["F", "2i", 0.3252, 0.7474, 0.9416]], "relaxed_in": "r²SCAN+rVV10", "starting_structure": "a calculated one from the Alexandria database"}, "ground_state": {"method": "r²SCAN+rVV10", "program": "dft", "energy_above_hull_meV_per_atom": 50, "magnetic_order": "none"}, "notes_on_the_results": {"notes": ["Every transition is moved up by 1.35 eV, which makes the least direct gap 1.95 eV, as in HSE06. The band gap in HSE06 is 1.87 eV, and without phonons nothing is absorbed between the two.", "The transition across r²SCAN+rVV10's least direct gap, at the zone-boundary point k = (0, 0, 0.5), is forbidden or nearly so: its Kane energy 2|p|²/m is under 0.01 eV. The first transition at that point whose mean Kane energy is 1 eV or more lies 2.99 eV higher.", "Some polarisation reaches 1 per μm at 1.96 eV, and at 2.12 eV all of them do, a spread of 0.16 eV. The first polarisation lies at 28° from b and the last at 54° from c, 90° apart.", "Up to 9 eV, the mean ε₂, smoothed, has peaks of 8.0 at 2.9 eV, 2.7 at 3.8 eV, 3.4 at 5.4 eV and 2.9 at 6.6 eV.", "Light of 589 nm lies above the direct gap, so the index there is the real part of a complex one, which we haven't tested and which can change fast with the wavelength. The mean index rises by 0.4264 from 656 to 486 nm, for an Abbe number of 4.2, which doesn't count, since the crystal absorbs at or near those wavelengths.", "Sunlight (AM1.5G) offers 17.7 mA/cm² above the band gap of 1.87 eV, of which a film 500 nm thick on a mirror, with no reflection at its front, absorbs 14.9 by direct transitions. With only the radiative loss of a perfect absorber with that gap, a film's efficiency would be 21.5%. That is as uncertain as the absorption near the edge.", "The shift exceeds the gap that it corrects, so the strength of the absorption near the edge is uncertain. Local fields would lower the index and the absorption most for light polarised perpendicular to its layers. In our tests on four layered semiconductors, that index less the one within the layers was 0.2 to 0.6 too high, so a large birefringence may be half the real one, and a small one many times too small or of the wrong sign. If p, d or f levels of Au form a band edge, spin–orbit coupling mixes them, which can brighten a weak or forbidden transition, though not one that parity forbids, and can shrink the spread between polarisations.", "Spin–orbit coupling, which is left out, widens the least direct gap by 0.06 eV, and may move the onsets by as much.", "The remaining notes are on the crystal's structure and ground state.", "In r²SCAN+rVV10, a gap as narrow as this crystal's is often half the real one, or less."]}, "run_times": {"this_property": ["HSE06 single point with band energies (9 atoms, 120 k-points, bands at 7 k-points): 25 s on 16 vCPUs (AMD EPYC).", "r²SCAN+rVV10 single point with independent-particle optics, 2 runs (9 atoms, 280 k-points): 15 s (1 k-point for the optics, 18 empty bands) and 1.7 min (33 empty bands) on 16 vCPUs (AMD EPYC).", "Together these used 38 vCPU-minutes."]}}